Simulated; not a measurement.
{"formula": "Ag5Zn", "space_group": "P4/mmm", "property": "relaxed structure and formation energy", "method": {"name": "r²SCAN", "program": "dft", "known_error": "On alloys and other crystals with few anions or none in our tests, it missed measured formation enthalpies by 0.05 eV per atom and volumes by 1.5% on average. Its competing phases and elements may have used any of our builds. Put on one zero, their energies agreed within 0.13 meV per atom in nine of ten, but about one magnetic run in fifty ended in another state."}, "notes": ["A learned potential took the relaxation's first steps, and DFT finished it. No distortion of lower symmetry was looked for, except any that an order of spins or orbitals brings, so the crystal may be unstable against one.", "The hull is built from a list of measured and predicted phases of these elements, in the same method. Most of those were relaxed by a learned potential and then loosely by DFT, which in a few left the potential's cell as it was.", "In our tests the cohesive energies of 22 transition metals missed by 0.4 eV per atom on average, and a compound carries its elements' errors in proportion.", "The states at the Fermi level are averaged over about 0.1 eV.", "A label such as Ag1 counts that element's sites, in the structure's order.", "The formation energy is relative to fcc Ag and hcp Zn."], "structure": {"cell": {"a": 2.914, "c": 11.798}, "sites": [["Ag", "1a", 0, 0, 0], ["Ag", "2g", 0, 0, 0.3466], ["Ag", "2h", 0.5, 0.5, 0.1725], ["Zn", "1d", 0.5, 0.5, 0.5]], "relaxed_in": "r²SCAN", "before_relaxation": {"source": "a calculated one from the Alexandria database", "space_group": "P4/mmm", "cell": {"a": 2.966, "c": 11.816}, "sites": [["Ag", "1a", 0, 0, 0], ["Ag", "2g", 0, 0, 0.3469], ["Ag", "2h", 0.5, 0.5, 0.1728], ["Zn", "1d", 0.5, 0.5, 0.5]]}}, "values": {"formation_energy_eV_per_atom": -0.012, "energy_above_hull_meV_per_atom": 7, "cohesive_energy_eV_per_atom": 2.65, "band_gap_eV": 0.0, "states_at_fermi_level_per_eV_per_atom": 0.25, "unenhanced_sommerfeld_coefficient_mJ_per_K2_per_mol_of_atoms": 0.6, "density_g_per_cm3": 10.02, "volume_Å3_per_atom": 16.7, "magnetic_order": "none", "dimensions_of_bonding": 3, "is_polar": false, "nearest_neighbours_Å": {"Ag–Zn": 2.74, "Ag–Ag": 2.9}, "neighbours": {"Ag1": "12 Ag (8 at 2.90 and 4 at 2.91 Å) [cuboctahedron]", "Ag2": "4 Zn at 2.74 Å and 8 Ag at 2.91 Å [cuboctahedron]", "Ag3": "12 Ag (4 at 2.90 and 8 at 2.91 Å) [cuboctahedron]", "Zn": "8 Ag at 2.74 Å and 4 Zn at 2.91 Å [cuboctahedron]"}, "lowest_mixture_of_other_formulas": [{"formula": "Ag2Zn", "space_group": "P-62m", "share_of_atoms": 0.5, "formation_energy_eV_per_atom": -0.038, "structure_is_from": "Alexandria"}, {"formula": "Ag", "share_of_atoms": 0.5}], "energy_above_that_mixture_meV_per_atom": 7}, "notes_on_the_results": {"notes": ["Another structure of this formula, one built by analogy with a form of MgAg₅, in space group P-62m, lies 7 meV per atom above the crystal.", "No lower state came from starting with parallel spins."]}, "run_times": {"relaxation_and_ground_state": ["The learned potential PET-MAD, first guess at the structure, which DFT may not use (6 atoms): 15 s on 4 vCPUs (AMD EPYC).", "r²SCAN single point, 5 runs (6 atoms): from 8 s (288 k-points, light settings) to 17 s (864 k-points) on 4 vCPUs, summing to 55 s.", "r²SCAN relaxation (6 atoms, 392 k-points, 6 steps): 15 s on 4 vCPUs (AMD EPYC).", "r²SCAN relaxation (6 atoms, 864 k-points, 7 steps): 9 s on 16 vCPUs (AMD EPYC).", "r²SCAN single point with band energies (6 atoms, 484 k-points, bands at 207 k-points): 20 s on 4 vCPUs (AMD EPYC).", "Together these used 9.4 vCPU-minutes."]}}